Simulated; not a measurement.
{"formula": "Ba3Au2Zn2As4", "space_group": "P-3m1", "property": "band gap", "method": {"name": "HSE06, without phonons or spin–orbit coupling, but for the values that name the coupling", "program": "dft", "known_error": "In our tests HSE06 closed several narrow gaps, of up to 0.3 eV, and an optical one of 0.75 eV. A zero can also be false where the real crystal has a lower symmetry."}, "caution": "The crystal's structure or ground state is in some doubt; see the notes after the results.", "values": {"band_gap_eV": 0.0, "band_gap_with_spin_orbit_eV": 0.0}, "structure": {"cell": {"a": 4.456, "c": 16.528}, "sites": [["Ba", "1a", 0, 0, 0], ["Ba", "2c", 0, 0, 0.2785], ["Au", "2d", "1/3", "2/3", 0.1396], ["Zn", "2d", "1/3", "2/3", 0.5567], ["As", "2d", "1/3", "2/3", 0.403], ["As", "2d", "1/3", "2/3", 0.8615]], "relaxed_in": "r²SCAN+rVV10", "starting_structure": "a calculated one, made by putting other elements into a structure from the Materials Project or the Crystallography Open Database and relaxing it with the learned potential PET-OMat"}, "ground_state": {"method": "r²SCAN+rVV10", "program": "dft", "energy_above_hull_meV_per_atom": 43, "band_gap_eV": 0.0, "band_gap_with_spin_orbit_eV": 0.0, "magnetic_order": "none"}, "notes_on_the_results": {"notes": ["The bands touch, cross or nearly do, so any gap is under 0.05 eV.", "The band edges aren't followed once the gap has closed, so how far the bands overlap or have crossed is unknown.", "When HSE06 is made self-consistent with spin–orbit coupling, any gap is still under 0.05 eV.", "The remaining notes are on the crystal's structure and ground state.", "The ground state's bands, in r²SCAN+rVV10, touch or overlap only slightly, and that functional can close a real gap."]}, "run_times": {"this_property": ["HSE06 single point with band energies, 2 runs (11 atoms, 72 k-points, bands at 4 k-points): 30 to 58 s each on 16 vCPUs.", "HSE06+SOC single point with band energies (11 atoms, 72 k-points, bands at 2 k-points): 6.2 min on 32 vCPUs (Intel Xeon).", "Together these used 3.7 vCPU-hours."]}}